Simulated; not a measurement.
{"what": "the O 1s and In 3d XPS lines at a defect", "defect": "a vacancy of Ga", "passivant": "H", "place": "2.6 Å into the amorphous InGaZnO₄ from interface 1, amorphous InGaZnO₄ under amorphous SiO₂", "stack": "amorphous SiO₂ on amorphous InGaZnO₄", "series": ["XPS lines: H at one Ga vacancy (at Ga14, a vacancy of Ga) in a stack of amorphous SiO₂ on amorphous InGaZnO₄, by the number of passivating atoms"], "model": "The clean cell has 245 atoms and is 11.0 × 11.0 Å in the plane. It repeats 14 Å of amorphous InGaZnO₄ and 12 Å of amorphous SiO₂, with no vacuum. The periodic stack has 14 Å of amorphous InGaZnO₄ and 12 Å of amorphous SiO₂, with two abrupt interfaces and no hydrogen. Both glasses were melted and quenched together, with walls to keep their cations from mixing, on the learned potential NEP89, and then annealed on the learned potential PET-MAD, while a restraint kept the layers from polarising along the normal. This one was chosen from 8 that r²SCAN relaxed, by their energies, gaps, built-in fields and odd coordinations. r²SCAN aged it by keeping whichever of 644 local disturbances lowered it, and relaxed its atoms and its period at a fixed area. The disorder of so small a cell leaves a built-in field of about 0.6 V/nm in the amorphous SiO₂, in r²SCAN. It is one model of many possible local structures.", "method": "XPS binding energies by ΔSCF in VASP 6.6.1, with plane waves to 420 eV and PAW potentials, in the screened hybrid HSE06, the meta-GGA r²SCAN and the GGA PBEsol, each self-consistent. A binding energy is the total energy with one core electron taken from one atom, less the ground state's, with the atoms held. The valence electrons relax about the hole. The hole is spherical and has no spin, and the other core electrons are frozen, so there are no multiplets, spin–orbit splittings, satellites or widths. The structures were relaxed beforehand in our DFT code's HSE06. The runs have the one k-point (¼, ¼, ¼). The electron leaves the cell, and the hole's periodic images are removed by this study's own solution of Komsa and Pasquarello's model, with the layers' calculated optical permittivities. That leaves a lone hole at its nearest interface, with the thick layer on each side going on for ever, and with any layer of under 8.5 Å between them as it is. No layer has free carriers. The defect has the lowest form that a search found near its site, from starts that were built by rule or proposed by learned potentials. It's named as it was built, and its bonds show what it became. Only a few of the added and near atoms have a hole. Most near ones were picked for a bond to an added atom or for the largest change of their potential in our DFT code, so they aren't typical. Each charge has the spin that a search for lower electronic states found in our DFT code, and keeps it with the hole. Of the charges that stayed at the defect, those given are up to three that HSE06 has lowest as the Fermi level crosses the upper half of the gap of amorphous InGaZnO₄, with the one at its top, and the neutral one of a bare O vacancy. None under −4 was tried, and those over +4 only for some impurities and added protons. The defect's own images are removed by that model too, with static permittivities, and its cell is lined up with the clean stack at the far atoms. The PAW files are Ga_d, H, In_d, O, Si_GW and Zn. VASP's warning from BRMIX comes once, as a charged cell's run starts from neutral atoms' densities, and is harmless there. Where mixing didn't settle, a run went on by direct minimisation, and any error from FEXCP is that first try's.", "known_errors": "Against measurements, this study's HSE06 values (r²SCAN's at metals) were off on average by 0.32 eV (28.4%) in 55 shifts of atoms at interfaces or defects (with the right sign in 50 of the 51 of 0.3 eV or more), 0.33 eV (12.1%) in 16 shifts between layers (with the right sign in 16 of the 16 of 0.3 eV or more) and 0.42 eV (42% of a typical shift of 1 eV) in 38 lines counted from another element's or from a metal's Fermi level. Our marks are 25% with nine right signs in ten for each of the first two groups, and 0.5 eV for the third. By those, the first misses. Without GeO₂'s values, whose miss led us to change Ge's PAW file, the first group was 0.29 eV (26.6%) off, and the first misses. 49 more measured values have no calculated one. A measured peak's assignment to a bonding is itself often inferred, and some were measured on another shell, as Ga's and Ge's 3d. Of the shifts in the first two groups, O's 12 were 0.50 eV (32.1%) off; In's 2 were 0.20 eV (41%) off, too small. As a test of the frozen core, HSE06's shifts between gas molecules were set against all-electron ΔSCF in PySCF: O 1s was, on average over 15 shifts, 0.02 eV (1%) off; In 3d was, in one shift, within 0.01 eV (1%). In r²SCAN, a cell of twice the area moved six shifts in three clean stacks by up to 0.04 eV (4% of a shift of 1 eV), and a 4 × 4 mesh of k-points by up to 0.01. A shift between two layers includes this model's interface dipole. Its error can only be judged from the band offsets, which have the functional's own error too. In our DFT code's HSE06 its barrier for holes from amorphous InGaZnO₄ into amorphous SiO₂, as a mean over its interfaces, is 0.81 eV (51%) under one laboratory's measurement. Over this study's defects the size checks average 0.02, 0.03 and 0.07 eV at charges 0, ±1 and ±2 (about 9, 3 and 6% of the initial-state changes), though far-reaching forms have none. At ±3 and ±4, where few have one, the correction for the defect's images averages 0.4 eV (25%). No higher charge has one, so those are the least sure. ", "notes": ["With the defect in charge +1, 4 bonds beyond the defect's own atoms have formed or broken, so the changes include a rearrangement of the stack.", "With the defect in charge 0, 10 bonds beyond the defect's own atoms have formed or broken, so the changes include a rearrangement of the stack.", "With the defect in charge −2, 39 bonds beyond the defect's own atoms have formed or broken, so the changes include a rearrangement of the stack.", "An unpaired electron splits the lines of the atoms that it lies on, and the values are of the mean.", "No value is given where the far atoms' levels don't move as a lone hole would move them, so that its images can't be removed. That is so in PBEsol for O130 in charge +1.", "No value is given where the hole pulls an empty level under the filled ones, and draws electrons into it, which sudden photoemission need not do. That is so in r²SCAN and PBEsol for In25 in charge +1."], "conventions": "A shift is positive where the binding energy is higher, and counts from a layer's mean line in the clean stack: O 1s and In 3d from that of the amorphous InGaZnO₄. A mean line is that of the layer's regular inner atoms, with their mean initial state and the mean screening of up to three of them. A shift's initial-state part is that of the core's Kohn–Sham level in the ground state, and its final-state part is the rest, which comes from how the hole is screened. Each binding energy is calculated as a difference from the same line in a gas, and put on an absolute scale by the measured O 1s at 539.9 eV in H₂O (as given in Huang, J. Chem. Theory Comput., 20, 7990, 2024). A shift uses no measured value. The valence edge of amorphous InGaZnO₄ is its bulk's, at the layer's middle in the clean stack, in each functional's own bands, and a crystal's includes spin–orbit coupling. Its distance from this cell's last filled level is our DFT code's, with r²SCAN's for PBEsol. A measurement from the Fermi level is higher by that level's height over the edge. An IAO charge is an atom's charge in our DFT code's intrinsic atomic orbitals, in HSE06, without the hole. Atoms keep their numbers in the clean stack. A depth counts from the plane that divides two layers, which an interface's own atoms can lie on either side of. Interface 1 is amorphous InGaZnO₄ under amorphous SiO₂. Interface 2 is amorphous InGaZnO₄ over amorphous SiO₂. Added atoms follow the last. A change is an atom's binding energy with the defect, less its own in the clean stack. Places in Å count from the defect's centre, with z across the layers. In the model of the images the defect is three Gaussian charges of either sign, at that centre and 4 Å above and below it, which add up to its own and are fitted to the far atoms' levels.", "mean_lines_of_the_clean_stack": [{"line": "In 3d", "layer": "amorphous InGaZnO₄", "inner_atoms": 8, "of_which_a_hole_counts_in_the_mean": 3, "shift_eV": "the zero", "In 3d binding energy from the valence edge of amorphous InGaZnO₄, less that of gaseous InCl₃ from the vacuum, eV": {"HSE06": -11.27, "r²SCAN": -10.46, "PBEsol": -10.17}, "standard_deviation_of_their_initial_state_shifts_in_PBEsol_eV": 0.14, "slope_of_the_layer's_initial_state_shifts_along_z_in_PBEsol_eV_per_nm": -0.1, "part of the line that is screening by the other layers, in the continuum model, eV": 0.06}, {"line": "O 1s", "layer": "amorphous InGaZnO₄", "inner_atoms": 48, "of_which_a_hole_counts_in_the_mean": 3, "shift_eV": "the zero", "O 1s binding energy from the valence edge of amorphous InGaZnO₄, eV": {"HSE06": 527.8, "r²SCAN": 528.65, "PBEsol": 529.04}, "standard_deviation_of_their_initial_state_shifts_in_PBEsol_eV": 0.29, "slope_of_the_layer's_initial_state_shifts_along_z_in_PBEsol_eV_per_nm": -0.1, "part of the line that is screening by the other layers, in the continuum model, eV": 0.04}, {"line": "O 1s", "layer": "amorphous SiO₂", "inner_atoms": 37, "of_which_a_hole_counts_in_the_mean": 3, "shift_eV": {"HSE06": 1.6, "r²SCAN": 1.64, "PBEsol": 1.53}, "O 1s binding energy from the valence edge of amorphous InGaZnO₄, eV": {"HSE06": 529.41, "r²SCAN": 530.29, "PBEsol": 530.57}, "standard_deviation_of_their_initial_state_shifts_in_PBEsol_eV": 0.22, "slope_of_the_layer's_initial_state_shifts_along_z_in_PBEsol_eV_per_nm": 0.53, "part of the line that is screening by the other layers, in the continuum model, eV": -0.09}], "the_same_atoms_in_the_clean_stack": [{"atom": "O130", "place": "2.2 Å into the amorphous InGaZnO₄ from interface 1", "bonds_angstrom": {"Ga14": 1.831, "Zn56": 2.014, "In36": 2.277}, "bond_angles_degrees": [90, 110, 120], "iao_charge": -0.93, "O 1s shift, eV": {"HSE06": -0.1, "r²SCAN": -0.08, "PBEsol": -0.08}, "parts_of_PBEsol's_shift_eV": {"initial_state": -0.11, "final_state": 0.03}}, {"atom": "O72", "place": "3.9 Å into the amorphous InGaZnO₄ from interface 1", "bonds_angstrom": {"Ga5": 1.86, "Ga19": 1.864, "Ga14": 1.894}, "bond_angles_degrees": [112, 116, 133], "iao_charge": -0.77, "O 1s shift, eV": {"HSE06": 0.85, "r²SCAN": 0.84, "PBEsol": 0.79}, "parts_of_PBEsol's_shift_eV": {"initial_state": 0.39, "final_state": 0.4}}, {"atom": "In25", "place": "2.0 Å into the amorphous InGaZnO₄ from interface 1", "bonds_angstrom": {"O83": 2.066, "O202": 2.092, "O123": 2.12, "O188": 2.162, "O203": 2.291, "O184": 2.322}, "iao_charge": 1.19, "In 3d shift, eV": {"HSE06": -0.25, "r²SCAN": -0.23, "PBEsol": -0.24}, "parts_of_PBEsol's_shift_eV": {"initial_state": -0.32, "final_state": 0.08}}], "with_the_defect": [{"charge": "+1", "net_spin_moment_mu_B": 1, "hirshfeld_spins_in_dft's_HSE06": {"O61": 0.44, "O123": 0.51}, "Fermi levels at which our DFT code's HSE06 has it lowest of the charges that stayed at the defect, in eV over the valence edge of amorphous InGaZnO₄ where that layer comes nearest, in a gap of 2.62 eV": [1.12, 1.35], "place": "2.8 Å into the amorphous InGaZnO₄ from interface 1", "new_bonds_angstrom": {"In28–O212": 2.31, "In37–O130": 2.34, "Zn52–O188": 2.23, "Zn54–O108": 2.15, "O61–O123": 1.3, "O130–H246": 0.98}, "broken_bonds_angstrom": {"In28–O223": 2.86, "In30–O123": 2.6, "Zn54–O61": 3.67}, "atoms_with_a_hole": [{"atom": "O130", "which": "bonded to the added H", "place": "2.3 Å into the amorphous InGaZnO₄ from interface 1", "bonds_angstrom": {"H246": 0.975, "Zn56": 2.138, "In36": 2.237, "In37": 2.342}, "iao_charge": -0.86, "O 1s shift, eV": {"HSE06": 1.27, "r²SCAN": 1.27}, "change_eV": {"HSE06": 1.37, "r²SCAN": 1.35}}, {"atom": "O72", "which": "1.8 Å from the defect's centre", "place": "3.9 Å into the amorphous InGaZnO₄ from interface 1", "bonds_angstrom": {"Ga5": 1.815, "Ga19": 1.816}, "bond_angles_degrees": [112], "iao_charge": -0.82, "O 1s shift, eV": {"HSE06": -0.27, "r²SCAN": -0.27, "PBEsol": -0.27}, "parts_of_PBEsol's_shift_eV": {"initial_state": -0.45, "final_state": 0.18}, "change_eV": {"HSE06": -1.13, "r²SCAN": -1.1, "PBEsol": -1.07}, "parts_of_PBEsol's_change_eV": {"initial_state": -0.84, "final_state": -0.23}}, {"atom": "In25", "which": "3.5 Å from the defect's centre", "place": "2.0 Å into the amorphous InGaZnO₄ from interface 1", "bonds_angstrom": {"O83": 2.068, "O203": 2.159, "O202": 2.16, "O184": 2.216, "O188": 2.275, "O123": 2.397}, "iao_charge": 1.21, "In 3d shift, eV": {"HSE06": 0.59}, "change_eV": {"HSE06": 0.84}}], "near_atoms_angstrom": {"H246": [0.46, 0.44, -0.14], "O130": [0.79, 1.18, 0.41], "O72": [0.63, -1.34, -1.11], "O61": [-1.84, 0.27], "O123": [-1.44, -1.15, 1.25], "Zn56": [0.11, 1.6, 2.39], "In36": [2.79, 0.62, 1.25], "O243": [1.78, 2.51], "Ga19": [2.4, -1.64, -1.38], "Ga5": [-0.38, -2.15, -2.38], "In37": [0.04, 3.3, -0.24], "In25": [-0.61, -3.34, 0.72], "O214": [0.88, 1.83, -2.82], "O85": [3.25, -1.28, 0.24], "O128": [-1.49, 2.83, -1.51], "O203": [-1.79, -2.95, -1.05], "O67": [-0.85, 3.14, 1.63], "Ga11": [-3.62, 0.43, 0.42], "O208": [3.13, -0.21, -2.32]}, "PBEsol's initial-state changes of the near atoms' lines, with no hole, eV": {"O130 1s": 0.59, "O72 1s": -0.84, "O61 1s": 3.33, "O123 1s": 3.5, "Zn56 2p": 0.51, "In36 3d": 0.18, "O243 1s": 0.42, "Ga19 2p": -0.17, "Ga5 2p": 0.12, "In37 3d": 0.22, "In25 3d": 0.81, "O214 1s": 0.24, "O85 1s": 0.03, "O128 1s": 0.18, "O203 1s": 0.49, "O67 1s": 0.1, "Ga11 2p": 0.6, "O208 1s": 0.24}}, {"charge": "0", "net_spin_moment_mu_B": 0, "Fermi levels at which our DFT code's HSE06 has it lowest of the charges that stayed at the defect, in eV over the valence edge of amorphous InGaZnO₄ where that layer comes nearest, in a gap of 2.62 eV": [1.35, 1.72], "place": "2.8 Å into the amorphous InGaZnO₄ from interface 1", "new_bonds_angstrom": {"In25–O72": 2.37, "In26–O234": 2.46, "In28–O212": 2.24, "In37–O130": 2.29, "Zn49–O61": 2.13, "Zn49–O202": 2.04, "Zn52–O188": 2.03, "Zn54–O108": 2.2, "O61–O123": 1.45, "O130–H246": 0.97}, "broken_bonds_angstrom": {"In25–O188": 2.84, "In25–O202": 2.64, "In28–O223": 2.97, "Zn49–O100": 3.07, "Zn49–O178": 2.55, "Zn54–O61": 3.53}, "atoms_with_a_hole": [{"atom": "O130", "which": "bonded to the added H", "place": "2.4 Å into the amorphous InGaZnO₄ from interface 1", "bonds_angstrom": {"H246": 0.972, "Zn56": 2.132, "In36": 2.245, "In37": 2.287}, "iao_charge": -0.85, "O 1s shift, eV": {"HSE06": 1.14, "r²SCAN": 1.14, "PBEsol": 1.02}, "parts_of_PBEsol's_shift_eV": {"initial_state": 0.3, "final_state": 0.72}, "change_eV": {"HSE06": 1.23, "r²SCAN": 1.22, "PBEsol": 1.1}, "parts_of_PBEsol's_change_eV": {"initial_state": 0.41, "final_state": 0.69}}, {"atom": "O72", "which": "1.9 Å from the defect's centre", "place": "3.8 Å into the amorphous InGaZnO₄ from interface 1", "bonds_angstrom": {"Ga19": 1.842, "Ga5": 1.85, "In25": 2.374}, "bond_angles_degrees": [95, 110, 115], "iao_charge": -0.81, "O 1s shift, eV": {"HSE06": -0.11, "r²SCAN": -0.11, "PBEsol": -0.08}, "parts_of_PBEsol's_shift_eV": {"initial_state": -0.28, "final_state": 0.2}, "change_eV": {"HSE06": -0.96, "r²SCAN": -0.95, "PBEsol": -0.88}, "parts_of_PBEsol's_change_eV": {"initial_state": -0.67, "final_state": -0.21}}, {"atom": "In25", "which": "2.9 Å from the defect's centre", "place": "2.2 Å into the amorphous InGaZnO₄ from interface 1", "bonds_angstrom": {"O83": 2.039, "O203": 2.104, "O123": 2.169, "O184": 2.23, "O72": 2.374}, "iao_charge": 1.21, "In 3d shift, eV": {"HSE06": 0.46, "r²SCAN": 0.43, "PBEsol": 0.35}, "parts_of_PBEsol's_shift_eV": {"initial_state": 0.34, "final_state": 0.01}, "change_eV": {"HSE06": 0.71, "r²SCAN": 0.66, "PBEsol": 0.59}, "parts_of_PBEsol's_change_eV": {"initial_state": 0.66, "final_state": -0.07}}], "near_atoms_angstrom": {"H246": [0.44, 0.41, -0.14], "O130": [0.78, 1.14, 0.39], "O72": [0.65, -1.43, -1.07], "O123": [-1.35, -1.12, 1.32], "O61": [-2.18, 0.18], "Zn56": [0.05, 1.61, 2.34], "In25": [-0.27, -2.85], "In36": [2.8, 0.66, 1.26], "O243": [1.78, -0.75, 2.52], "In37": [3.22, -0.3], "Ga19": [2.46, -1.63, -1.34], "Ga5": [-0.31, -2.18, -2.47], "O85": [3.25, -1.22, 0.27], "O128": [-1.43, 2.79, -1.55], "O214": [0.93, 1.88, -2.82], "O203": [-1.53, -3.03], "O67": [-0.86, 3.16, 1.55], "Ga11": [-3.63, 0.43, 0.41], "O208": [3.1, -0.16, -2.27]}, "PBEsol's initial-state changes of the near atoms' lines, with no hole, eV": {"O130 1s": 0.41, "O72 1s": -0.67, "O123 1s": 2.11, "O61 1s": 1.68, "Zn56 2p": 0.17, "In25 3d": 0.66, "In36 3d": -0.11, "O243 1s": 0.11, "In37 3d": -0.2, "Ga19 2p": -0.3, "Ga5 2p": -0.03, "O85 1s": -0.35, "O128 1s": -0.2, "O214 1s": 0.02, "O203 1s": 0.17, "O67 1s": -0.4, "Ga11 2p": -0.01, "O208 1s": -0.01}}, {"charge": "−2", "net_spin_moment_mu_B": 0, "Fermi levels at which our DFT code's HSE06 has it lowest of the charges that stayed at the defect, in eV over the valence edge of amorphous InGaZnO₄ where that layer comes nearest, in a gap of 2.62 eV": [1.73, 2.62], "place": "3.0 Å into the amorphous InGaZnO₄ from interface 1", "new_bonds_angstrom": {"Ga5–O61": 1.88, "Ga10–O218": 2.27, "Ga12–O125": 1.95, "Ga16–O68": 2.06, "Ga18–O188": 1.9, "Ga19–O83": 1.9, "In22–O63": 2.24, "In23–O204": 2.27, "In28–O212": 2.12, "In37–O130": 2.09, "In37–O214": 2.3, "In38–O231": 2.3, "Zn41–O176": 2.13, "Zn45–O140": 2.15, "Zn48–O70": 2.11, "Zn48–O221": 2.2, "Zn49–O79": 2.0, "Zn49–O202": 1.94, "Zn51–O213": 2.12, "Zn52–O188": 2.11, "Zn53–O223": 2.16, "Zn54–O108": 2.02, "Zn56–O61": 2.14, "Zn56–O123": 1.91, "O72–H246": 1.02}, "broken_bonds_angstrom": {"Ga4–O79": 2.89, "Ga5–O69": 3.46, "Ga5–O221": 4.38, "Ga7–O68": 2.73, "Ga9–O121": 2.4, "Ga11–O176": 3.1, "Ga18–O83": 3.0, "In22–O212": 2.53, "In22–O220": 3.51, "In26–O79": 3.21, "In28–O196": 3.03, "In37–O188": 3.47, "Zn48–O125": 3.33, "Zn49–O100": 3.42, "Zn49–O178": 3.5, "Zn54–O61": 3.42, "Zn55–O95": 2.63, "Zn56–O63": 4.3, "Zn56–O67": 2.82, "Zn56–O105": 3.07}, "atoms_with_a_hole": [{"atom": "O130", "which": "1.5 Å from the defect's centre", "place": "2.3 Å into the amorphous InGaZnO₄ from interface 1", "bonds_angstrom": {"Zn56": 1.957, "In37": 2.09, "In36": 2.108}, "bond_angles_degrees": [99, 119, 133], "iao_charge": -0.95, "O 1s shift, eV": {"HSE06": -0.73, "r²SCAN": -0.68, "PBEsol": -0.63}, "parts_of_PBEsol's_shift_eV": {"initial_state": -0.78, "final_state": 0.15}, "change_eV": {"HSE06": -0.63, "r²SCAN": -0.6, "PBEsol": -0.55}, "parts_of_PBEsol's_change_eV": {"initial_state": -0.67, "final_state": 0.12}}, {"atom": "O72", "which": "bonded to the added H", "place": "4.2 Å into the amorphous InGaZnO₄ from interface 1", "bonds_angstrom": {"H246": 1.022, "Ga5": 1.856, "Ga19": 2.025}, "bond_angles_degrees": [97, 105, 142], "iao_charge": -0.72, "O 1s shift, eV": {"HSE06": 0.53, "r²SCAN": 0.55, "PBEsol": 0.48}, "parts_of_PBEsol's_shift_eV": {"initial_state": -0.26, "final_state": 0.74}, "change_eV": {"HSE06": -0.33, "r²SCAN": -0.29, "PBEsol": -0.32}, "parts_of_PBEsol's_change_eV": {"initial_state": -0.65, "final_state": 0.33}}, {"atom": "In25", "which": "3.2 Å from the defect's centre", "place": "1.8 Å into the amorphous InGaZnO₄ from interface 1", "bonds_angstrom": {"O123": 2.026, "O83": 2.057, "O188": 2.183, "O184": 2.196, "O203": 2.262, "O202": 2.366}, "iao_charge": 1.17, "In 3d shift, eV": {"HSE06": -0.66, "r²SCAN": -0.63, "PBEsol": -0.6}, "parts_of_PBEsol's_shift_eV": {"initial_state": -0.72, "final_state": 0.12}, "change_eV": {"HSE06": -0.41, "r²SCAN": -0.4, "PBEsol": -0.36}, "parts_of_PBEsol's_change_eV": {"initial_state": -0.4, "final_state": 0.04}}], "near_atoms_angstrom": {"H246": [0.58, 0.12, -0.39], "O72": [0.49, -0.54, -1.16], "O130": [1.11, 0.74], "O61": [-1.91, 0.43, -0.06], "Ga5": [-1.33, -1.27], "Zn56": [0.52, 1.79], "In37": [-0.2, 2.65, -0.34], "O123": [-1.16, -1.32, 2.18], "Ga19": [2.28, -1.45, -0.88], "O83": [1.37, -2.58, 0.37], "In36": [2.63, 0.85, 1.54], "O203": [-1.56, -2.67, -0.74], "O214": [0.6, 2.02, -2.41], "In25": [-0.46, -2.96, 1.22], "O243": [1.72, -0.57, 2.85], "O208": [2.96, 0.1, -1.84], "Ga7": [1.66, 0.62, -3.04], "O85": [3.39, -0.92, 0.56], "Ga11": [-3.64, 1.01, 0.09]}, "PBEsol's initial-state changes of the near atoms' lines, with no hole, eV": {"O72 1s": -0.65, "O130 1s": -0.67, "O61 1s": -0.21, "Ga5 2p": -0.13, "Zn56 2p": -0.42, "In37 3d": -0.7, "O123 1s": -0.87, "Ga19 2p": -0.77, "O83 1s": -1.09, "In36 3d": -0.89, "O203 1s": 0.32, "O214 1s": -0.59, "In25 3d": -0.4, "O243 1s": -0.84, "O208 1s": -0.58, "Ga7 2p": -0.76, "O85 1s": -1.28, "Ga11 2p": -0.77}}], "agreement_of_the_functionals_on_the_changes": {"margin": 0.1, "all methods": {"on_each_atom's_sign": {"agree": 8, "disagree": 0}, "on_each_pair's_order": {"agree": 27, "disagree": 0, "too_close_to_tell": 1}}, "r²SCAN against HSE06": {"on_each_atom's_sign": {"agree": 8, "disagree": 0}, "on_each_pair's_order": {"agree": 27, "disagree": 0, "too_close_to_tell": 1}, "mean_difference": 0.005, "mean_absolute_difference_as_percent_of_the_mean_size": 3.0, "mean_absolute_difference_in_changes_between_atoms_as_percent_of_their_mean_size": 3.1}, "PBEsol against HSE06": {"on_each_atom's_sign": {"agree": 7, "disagree": 0}, "on_each_pair's_order": {"agree": 20, "disagree": 0, "too_close_to_tell": 1}, "mean_difference": 0.00429, "mean_absolute_difference_as_percent_of_the_mean_size": 9.8, "mean_absolute_difference_in_changes_between_atoms_as_percent_of_their_mean_size": 10.1}}, "median minutes for one hole on 32 CPUs, with each functional starting from the last one's orbitals": {"PBEsol": 8.7, "r²SCAN": 7.3, "HSE06": 64.5}, "run_times": ["single points of the ground state in VASP, in PBEsol, then r²SCAN, then HSE06, 4 runs (245 atoms): 4,713 to 10,280 s each on 32 vCPUs (AMD EPYC, Intel Xeon).", "single points with a core hole in VASP, in PBEsol, then r²SCAN, then HSE06, 21 runs (245 atoms): 3,269 to 11,713 s each on 32 vCPUs (AMD EPYC, Intel Xeon)."]}